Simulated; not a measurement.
{"formula": "C10H10Cl2N2O", "space_group": "P-1", "property": "Bader charges", "method": {"name": "r²SCAN+rVV10, with Bader's analysis of the density", "program": "our DFT code", "known_error": "In our tests on over 100 crystals, our DFT code's and VASP's mean charges of an element differed by 0.01 e in the median, and by about 0.3 e at most, in perchlorates, where our DFT code's match a calculation with all the electrons."}, "notes": ["Sites are numbered by element in the order of the structure's list, and are given only where an element's atoms differ by 0.05 e or more.", "A Bader charge is not an oxidation state: in a salt it's usually smaller, and in an alloy it also counts how the atoms share the space.", "Our own script averages the atoms' charges, and gives any maximum of the density on a bond between two like atoms of a non-metal or metalloid to those atoms.", "The remaining notes are on the crystal's structure and ground state.", "In a crystal of molecules, the gap in r²SCAN+rVV10 was typically 35 to 45% narrower than by G₀W₀ in our tests."], "values": {"mean_charges_e": {"C": 0.24, "H": 0.1, "O": -1.23, "N": -0.88, "Cl": -0.24}, "charges_of_unlike_sites_e": {"C1": 0.69, "C2": -0.02, "C3": -0.05, "C4": 0.03, "C5": 0.0, "C6": 0.06, "C7": 0.03, "C8": 0.07, "C9": 0.07, "C10": 1.56, "H1": 0.04, "H2": 0.04, "H3": 0.07, "H4": 0.06, "H5": 0.04, "H6": 0.09, "H7": 0.05, "H8": 0.06, "H9": 0.08, "H10": 0.5, "N1": -0.82, "N2": -0.93}, "mean_basin_volumes_Å3": {"C": 9.4, "H": 6.2, "O": 17.4, "N": 14.0, "Cl": 30.8}}, "structure": {"cell": {"a": 7.278, "b": 8.115, "c": 9.701, "alpha": 71.14, "beta": 79.95, "gamma": 87.8}, "sites": [["C", "2i", 0.0613, 0.2741, 0.4677], ["C", "2i", 0.1204, 0.8136, 0.5168], ["C", "2i", 0.1364, 0.4022, 0.3202], ["C", "2i", 0.1756, 0.0711, 0.0785], ["C", "2i", 0.2068, 0.8967, 0.0955], ["C", "2i", 0.2382, 0.1944, 0.9425], ["C", "2i", 0.2988, 0.8456, 0.9784], ["C", "2i", 0.3259, 0.1484, 0.8211], ["C", "2i", 0.3555, 0.9718, 0.8427], ["C", "2i", 0.4012, 0.2873, 0.6791], ["H", "2i", 0.0605, 0.3909, 0.2366], ["H", "2i", 0.1106, 0.8897, 0.5926], ["H", "2i", 0.1036, 0.1114, 0.1694], ["H", "2i", 0.1198, 0.535, 0.3246], ["H", "2i", 0.1674, 0.8989, 0.4046], ["H", "2i", 0.1595, 0.8001, 0.2016], ["H", "2i", 0.2272, 0.7162, 0.5476], ["H", "2i", 0.2849, 0.3861, 0.285], ["H", "2i", 0.3279, 0.7098, 0.9923], ["H", "2i", 0.3551, 0.426, 0.4739], ["O", "2i", 0.4532, 0.6331, 0.3317], ["N", "2i", 0.1397, 0.2364, 0.5828], ["N", "2i", 0.3047, 0.3232, 0.5668], ["Cl", "2i", 0.2055, 0.4134, 0.9226], ["Cl", "2i", 0.4711, 0.9094, 0.6957]], "relaxed_in": "r²SCAN+rVV10", "starting_structure": "a measured one from the Crystallography Open Database"}, "ground_state": {"method": "r²SCAN+rVV10", "program": "our DFT code", "energy_above_hull_meV_per_atom": 336, "magnetic_order": "none"}, "run_times": {"this_property": ["Our DFT code, r²SCAN+rVV10 single point with Bader charges (50 atoms, 80 k-points): 32 s on 16 vCPUs (AMD EPYC)."]}}